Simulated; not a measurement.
{"formula": "K4V2O7", "space_group": "C2/m", "property": "phonon spectrum", "method": {"name": "harmonic phonons by finite displacements in r²SCAN", "program": "Our DFT code for the forces and phonopy 4.13 for the interpolation, with our own scripts for the force constants and sums", "known_error": "In our tests of r²SCAN, 11 of 136 crystals with a measured structure had an imaginary mode, and in 7 crystals whose lowest mode was at 20i to 73i cm⁻¹, VASP's lay within 9 cm⁻¹ of it."}, "notes": ["The force constants are from frozen waves at 6 distinct wavevectors, on a superlattice that is at least 12 Å across.", "The LO–TO splitting is from Born charges and ε∞ found by perturbation theory in our DFT code with r²SCAN.", "The optical frequencies at Γ are without the shift of the longitudinal modes.", "The zone's boundary is listed only where a wave doubles the cell.", "The dispersion's lines are in the reciprocal axes of the conventional cell, and run from Γ up to the wave that doubles the primitive cell. A point with * is interpolated, which is least sure for the lowest branches, and can make a real mode imaginary. At ζ = 0 the longitudinal modes have their shift for that direction.", "A negative frequency is an imaginary one.", "Wavevectors q are in the reciprocal axes of the conventional cell.", "The remaining notes are on the crystal's structure and ground state.", "In a chromate or an alkali metal's vanadate, the gap in r²SCAN can be too wide, as four were by 15 to 23% in our tests."], "caution": "Some of these results are doubtful; see the notes after them.", "values": {"has_imaginary_modes": true, "most_imaginary_frequency_cm-1": -50, "most_imaginary_at": "q = (1, 0, 1/2)", "highest_frequency_cm-1": 954, "optical_frequencies_at_gamma_cm-1": [-38, 2, 19, 25, 53, 96, 96, 97, 100, 112, 118, 121, 124, 141, 148, 177, 187, 204, 214, 242, 250, 312, 326, 356, 361, 362, 362, 372, 477, 792, 866, 866, 878, 890, 916, 916], "highest_longitudinal_frequency_at_gamma_cm-1": 954, "frequencies_at_zone_boundary_cm-1": {"q = (1, 0, 1/2)": [-50, -36, -33, -28, 58, 60, 70, 73, 80, 96, 101, 104, 115, 125, 133, 136, 139, 141, 180, 182, 192, 217, 246, 249, 307, 322, 352, 364, 370, 371, 383, 482, 802, 862, 882, 899, 906, 919, 930], "q = (1, 0, 0)": [-48, -33, 38, 53, 60, 74, 76, 80, 89, 91, 101, 102, 102, 116, 119, 133, 142, 145, 171, 185, 210, 218, 224, 227, 306, 330, 350, 360, 371, 384, 390, 474, 824, 863, 882, 893, 914, 921, 923], "q = (1/2, 1/2, 1/2)": [-42, 38, 46, 54, 64, 77, 88, 89, 91, 96, 104, 106, 112, 117, 125, 127, 144, 147, 177, 192, 196, 215, 217, 250, 304, 332, 355, 362, 368, 369, 376, 475, 802, 870, 879, 912, 917, 917, 919], "q = (0, 0, 1/2)": [-27, 25, 28, 58, 62, 67, 79, 83, 87, 99, 101, 106, 108, 114, 114, 120, 139, 144, 188, 190, 201, 214, 226, 246, 306, 334, 357, 361, 362, 367, 382, 477, 832, 868, 877, 891, 911, 918, 927], "q = (1/2, 1/2, 0)": [-25, 24, 44, 53, 74, 74, 84, 87, 92, 94, 97, 101, 112, 119, 121, 138, 139, 142, 173, 187, 196, 215, 223, 251, 304, 334, 354, 358, 371, 372, 378, 474, 795, 878, 878, 893, 912, 914, 946]}, "dispersion_cm-1": {"(ζ, 0, 0)": {"ζ = 0": [-38, 0, 0, 0, 2, 21, 25, 70, 96, 97, 100, 102, 113, 118, 121, 124, 148, 149, 187, 188, 214, 220, 242, 250, 313, 326, 359, 361, 362, 362, 375, 477, 826, 866, 878, 890, 909, 916, 947], "ζ = 1/2*": [-37, -25, 32, 38, 50, 55, 59, 73, 91, 94, 98, 102, 109, 117, 118, 130, 133, 154, 181, 186, 206, 224, 231, 238, 310, 329, 353, 358, 369, 376, 383, 474, 824, 864, 880, 892, 912, 917, 937], "ζ = 1": [-48, -33, 38, 53, 60, 74, 76, 80, 89, 91, 101, 102, 102, 116, 119, 133, 142, 145, 171, 185, 210, 218, 224, 227, 306, 330, 350, 360, 371, 384, 390, 474, 824, 863, 882, 893, 914, 921, 923]}, "(0, ζ, 0)": {"ζ = 0": [-34, 0, 0, 0, 2, 19, 31, 53, 96, 97, 98, 100, 112, 121, 124, 141, 148, 153, 177, 204, 213, 214, 242, 250, 312, 326, 356, 361, 362, 362, 372, 477, 792, 866, 878, 890, 916, 916, 950], "ζ = 1/2*": [-31, 16, 49, 49, 60, 74, 84, 85, 87, 95, 99, 104, 111, 119, 119, 136, 137, 146, 181, 189, 198, 217, 224, 245, 306, 336, 354, 362, 363, 376, 378, 476, 796, 875, 884, 890, 911, 916, 942], "ζ = 1": [-48, -33, 38, 53, 60, 74, 76, 80, 89, 91, 101, 102, 102, 116, 119, 133, 142, 145, 171, 185, 210, 218, 224, 227, 306, 330, 350, 360, 371, 384, 390, 474, 824, 863, 882, 893, 914, 921, 923]}, "(0, 0, ζ)": {"ζ = 0": [-38, 0, 0, 0, 2, 22, 25, 63, 96, 97, 100, 112, 118, 121, 124, 136, 144, 148, 177, 187, 214, 217, 242, 250, 313, 326, 361, 362, 362, 365, 372, 477, 831, 866, 878, 890, 913, 916, 929], "ζ = 1/4*": [-22, 21, 22, 32, 43, 49, 54, 68, 86, 98, 105, 112, 116, 118, 119, 126, 143, 144, 183, 189, 208, 215, 238, 244, 310, 331, 358, 360, 365, 365, 377, 477, 831, 867, 878, 891, 912, 917, 928], "ζ = 1/2": [-27, 25, 28, 58, 62, 67, 79, 83, 87, 99, 101, 106, 108, 114, 114, 120, 139, 144, 188, 190, 201, 214, 226, 246, 306, 334, 357, 361, 362, 367, 382, 477, 832, 868, 877, 891, 911, 918, 927]}}, "density_of_states": {"bin_width_cm-1": 50, "percent_of_modes": [6, 18, 18, 7, 9, 0, 5, 13, 0, 3, 0, 0, 0, 0, 0, 1, 2, 7, 8, 0], "percent_imaginary": 3.7}, "mean_frequency_cm-1": null, "zero_point_energy_meV_per_atom": null, "vibrational_entropy_J_per_K_mol_atoms": null, "isochoric_heat_capacity_J_per_K_mol_atoms": null}, "structure": {"cell": {"a": 10.324, "b": 6.2, "c": 7.211, "beta": 102.11}, "sites": [["K", "2a", 0, 0, 0], ["K", "2c", 0, 0, 0.5], ["K", "4i", 0.3236, 0, 0.3011], ["V", "4i", 0.3624, 0, 0.7975], ["O", "2b", 0, 0.5, 0], ["O", "4i", 0.2139, 0, 0.8587], ["O", "8j", 0.1198, 0.2781, 0.3289]], "relaxed_in": "r²SCAN", "starting_structure": "a calculated one from the Materials Project"}, "ground_state": {"method": "r²SCAN", "program": "our DFT code", "energy_above_hull_meV_per_atom": 0, "magnetic_order": "none"}, "notes_on_the_results": {"notes": ["There are imaginary modes at 6 of the 6 wavevectors that were calculated. The lowest calculated mode is 50i cm⁻¹ at q = (1, 0, 1/2). It has 48% of its kinetic energy on O and 47% on K, and moves the atoms mostly along b. So the crystal would distort at 0 K, unless zero-point motion prevents it. Heat can make such a structure stable, which harmonic phonons can't show.", "The sums over the modes don't count as values, since they need every mode to be real. With every imaginary mode, which is 3.7% of all, taken as a real one of the same size, the sums over the zone give a mean frequency of 307 cm⁻¹, a zero-point energy of 57.2 meV per atom, and at 298 K an entropy of 30.4 and a heat capacity of 20.0 J/(K·mol of atoms). The lowest gap in the spectrum runs from 161 to 170 cm⁻¹."]}, "run_times": {"this_property": ["Our DFT code, r²SCAN single point, 31 runs (13 atoms, 4×4×4 k-mesh): 13 to 20 s each on 4 vCPUs (AMD EPYC), summing to 8.6 min.", "Our DFT code, r²SCAN single point, 83 runs (26 atoms, 32 k-points): 9 to 18 s each on 16 vCPUs (AMD EPYC), summing to 17 min.", "Our DFT code, r²SCAN DFPT permittivity and Born charges with their ground state (13 atoms, 48 k-points, further k-points of its own for the field's response): 10 s on 16 vCPUs (AMD EPYC).", "phonopy, phonon spectrum and thermal properties from given force constants (13 atoms): 8 s on 4 vCPUs (Intel Xeon).", "phonopy, phonon density of states from given force constants (13 atoms): 3 s on 4 vCPUs (Intel Xeon).", "phonopy, phonon dispersion from given force constants (13 atoms): 1 s on 4 vCPUs (Intel Xeon).", "Together these used 5.2 vCPU-hours."]}}